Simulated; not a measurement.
{"formula": "ThRhBi", "space_group": "F-43m", "property": "effective masses", "method": {"name": "r²SCAN+rVV10 without spin–orbit coupling or phonons, as the bare bands' conductivity masses, averaged over each edge's carriers at 300 K", "program": "The DFT code and BoltzTraP2 26.3.1", "known_error": "We have no test on the bands of thorium, whose masses depend strongly on the functional."}, "notes": ["The distance to the next band is the least at one k-point, among the states within 0.1 eV of the edge.", "Spin–orbit coupling splits a degenerate valence top, and in our tests on nine cubic crystals made the holes' density-of-states mass 1.8 times lighter.", "In reality an actinide's 5f bands are much changed by spin–orbit coupling and by correlation, which are left out, so the figures for any edge that is made of them are only a rough guide.", "Coordinates of k are in the reciprocal axes of the conventional cell."], "caution": "Some of these results are doubtful; see the notes after them.", "values": {"electron_mass_mₑ": 0.28, "electron_density_of_states_mass_mₑ": 0.67, "effective_density_of_conduction_states_at_300_K_per_cm3": 1.4e+19, "conduction_bottom_at": "Γ", "distance_to_the_next_conduction_band_eV": 0.45, "hole_mass_mₑ": 0.34, "hole_density_of_states_mass_mₑ": 1.0, "effective_density_of_valence_states_at_300_K_per_cm3": 2.6e+19, "valence_top_at": "Γ", "distance_to_the_next_valence_band_eV": 0.0}, "structure": {"cell": {"a": 6.764}, "sites": [["Th", "4a", 0, 0, 0], ["Rh", "4c", 0.25, 0.25, 0.25], ["Bi", "4b", 0.5, 0.5, 0.5]], "relaxed_in": "r²SCAN+rVV10", "starting_structure": "a calculated one from the Alexandria database"}, "ground_state": {"method": "r²SCAN+rVV10", "program": "dft", "energy_above_hull_meV_per_atom": 0, "magnetic_order": "none"}, "notes_on_the_results": {"notes": ["Three bands meet at the valence top, to within 5 meV.", "HSE06 puts the conduction bottom near k = (0.52, 0, 0), so the electrons' masses may differ from these.", "The remaining notes are on the crystal's structure and ground state.", "Spin–orbit coupling narrows the gap in r²SCAN+rVV10 little, if at all. In our tests on such compounds of Pb, Bi or Po, that gap was typically 20 to 30% narrower than HSE06's, which may itself be too wide."]}, "run_times": {"this_property": ["r²SCAN+rVV10 single point with band energies, 6 runs (3 atoms, 7×7×7 k-mesh): from 5 s (bands at 35 k-points) to 11 s (bands at 320 k-points) on 4 vCPUs (AMD EPYC), summing to 42 s.", "BoltzTraP2, band interpolation and Boltzmann transport (3 atoms, 4 bands, 625 irreducible k-points): 37 s on 4 vCPUs (AMD EPYC).", "Together these used 5.3 vCPU-minutes."]}}